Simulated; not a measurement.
{"formula": "Cs3Bi(PO4)2", "space_group": "P-3m1", "property": "band gap", "method": {"name": "HSE06, without phonons or spin–orbit coupling, but for the values that name the coupling", "program": "dft", "known_error": "In our tests on 56 compounds of Tl, Pb or Bi, HSE06 without spin–orbit coupling missed the measured gap by 0.5 eV on average, and was usually too wide."}, "notes": ["The change that spin–orbit coupling makes to the gap is from HSE06 made self-consistent with it.", "In our tests on 16 gaps under 4 eV, HSE06 with the coupling was 0.2 eV narrower than measured on average, and it can be 1 eV narrower in an ionic crystal."], "values": {"band_gap_eV": 5.11, "gap_type": "indirect", "valence_top_at": "H", "conduction_bottom_at": "A", "least_direct_gap_eV": 5.29, "least_direct_gap_at": "A", "band_gap_with_spin_orbit_eV": 4.29, "least_direct_gap_with_spin_orbit_eV": 4.49}, "structure": {"cell": {"a": 5.862, "c": 8.64}, "sites": [["Cs", "1a", 0, 0, 0], ["Cs", "2d", "1/3", "2/3", 0.2316], ["Bi", "1b", 0, 0, 0.5], ["P", "2d", "1/3", "2/3", 0.7167], ["O", "2d", "1/3", "2/3", 0.893], ["O", "6i", 0.1888, 0.8112, 0.6571]], "relaxed_in": "r²SCAN", "starting_structure": "a calculated one, made by putting other elements into a structure from the Materials Project or the Crystallography Open Database and relaxing it with the learned potential PET-OMat"}, "ground_state": {"method": "r²SCAN", "program": "dft", "energy_above_hull_meV_per_atom": 17, "band_gap_eV": 4.24, "band_gap_with_spin_orbit_eV": 3.43, "magnetic_order": "none"}, "notes_on_the_results": {"notes": ["The remaining notes are on the crystal's structure and ground state.", "The crystal lies 17 meV per atom above another structure of this formula, one built by analogy with a form of Cs₃GdP₂O₈, in space group P2_1."]}, "run_times": {"this_property": ["HSE06 single point with band energies (14 atoms, 36 k-points, bands at 4 k-points): 16 s on 16 vCPUs (AMD EPYC).", "HSE06 single point (14 atoms, 18 k-points): 5 s on 16 vCPUs (AMD EPYC).", "HSE06+SOC single point (14 atoms, 18 k-points): 32 s on 16 vCPUs (AMD EPYC).", "Together these used 14 vCPU-minutes."]}}